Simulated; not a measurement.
{"title": "A matched pair for the selective deposition of Mo: MoO₂Cl₂, with MeSH as the inhibitor, on TiN(100) and on Al₂O₃", "precursor": "MoO₂Cl₂ [dichlorodioxomolybdenum]", "inhibitor": "MeSH [methanethiol]", "co-reactant": "H₂ [hydrogen]", "series": ["Selective deposition: MoO₂Cl₂ [dichlorodioxomolybdenum], after each inhibitor, on two surfaces. The first is bare TiN(100), and the second is amorphous Al₂O₃ with 7.2 OH per nm²"], "method": "Plane-wave PAW DFT, on periodic slabs. Learned potentials quenched any glass and proposed the poses and paths, and r²SCAN+rVV10 refined the lowest, so it gives the structures, bond lengths and charges. The other functionals' energies are single points on those structures, with hybrids only where the slab has a gap. A lower pose or path may exist, and only a few sorts of first reaction were searched. On a layer those were up to three sorts at what is left of the surface, and one attack on the inhibitor.", "known_errors": "Such calculations failed our test of whether they predict a measured selectivity. A kinetic rule, which we fixed beforehand, turned their energies into a call of growth on one surface, on the other, or with no selectivity. It was right for 22 of 50 published cases (44%), where always saying “no selectivity” is right for 25. Of the 25 selective cases it got 6 and had 3 backwards, and it called 9 of the other 25 selective. Where all the functionals agreed it was right for 19 of 38. On 24 further cases it got 11, as does that same guess. This tests the slabs, the energies and that rule together, and says nothing of any one energy's accuracy. The simpler comparisons of rates that are given here weren't tested themselves, and neither they nor the methods' agreement should be read as a forecast of whether or where a film grows. Each surface is one small, ideal patch, which is taken to stay as it is. A rate is that of the most reactive site that was found, however scarce, so a face with few such sites can seem as reactive as one with many. Steps, grain boundaries, dirt, later reactions, the precursor's decomposition in the gas and the growth of nuclei are left out, so a ratio of first steps' rates isn't a film's selectivity. This method's transition states missed our check against measurements: r²SCAN+rVV10 put 18 of 19, mostly of small molecules on silicon and metals, lower against the gas than experiments do, and was off by 0.38 eV on average (76% of their mean size, or 3.7 decades in a rate at 250 °C), and rev-vdW-DF2 by 0.30 eV (59%). A second check judged r²SCAN+rVV10's mean errors by pass marks that we fixed beforehand. Its measurements are mostly of small molecules, and its desorptions mostly of weakly bound ones, near 200 K. The 55 free-energy barriers to desorption from metals were 22% off, mostly too high, which passes, but is no better than guessing one value for all (rev-vdW-DF2 was 30% off, mostly too low, and misses). Without Au and Ag r²SCAN+rVV10's error is 32%, which would miss. The 31 on bare oxides and graphite were 18% off, which passes (rev-vdW-DF2 was 29% off, and misses). The 20 prefactors of desorption were 1.5 decades off, mostly too high, which only just passes, but is no better than guessing one value for all. The 16 free-energy barriers to a first reaction on metals were 26% off, mostly too low, which misses (rev-vdW-DF2 was 26% off, mostly too low, and misses). The 14 free-energy barriers to a layer's decomposition on metals were 51% off, mostly too high, which misses, and is no better than guessing one value for all (rev-vdW-DF2 was 50% off, and misses). The worst was four times too high, in a perfect layer that left its fragments no free site, and 3 more layers gave no value. The 10 chances that a precursor reacts at a collision were 4.2 decades off, too high in 8, which misses, and is no better than guessing one value for all (rev-vdW-DF2 was 4.0 decades off, too high in 8, and misses). About half of those references are our estimates from the dose that saturates a face, whereas the calculation is for its best site. The 12 chances that H₂ or CH₄ reacts at a collision with a metal were 1.6 decades off, too high in 12, which passes (rev-vdW-DF2 was 1.0 decades off, too high in 10, and passes). The 43 full layers' densities were 27% off, which misses. On metals the outcome was right for 42 of 43 molecules that react on heating, and 18 of 27 that leave whole, which misses. Another 5 of its slowest cases hadn't ended. No rate was checked for a precursor of Mo, Ru or Hf, on a native oxide, or for any precursor on a layer. The Al₂O₃ slab isn't in its lowest form. The values here count from the slab as it was prepared, unless they say otherwise.", "definitions": "Energies are electronic ones, in eV, with no zero-point term. A binding energy, a top and a reaction energy count from the surface and the molecule apart, and are negative where they lie lower. A reaction's top is its highest saddle, or what stands in for one, and its products may lie higher still. Its barrier is that top above the whole molecule's bound state, as it's given. No barrier was searched between that state and the gas or a path's start, so the desorption barrier is taken as the binding's size. A reaction's values are those of the site where its path was followed, and its product may lie lower at another. A table of the fastest reaction's rates takes each method's own fastest at each temperature. But on a layer each reaction's way in from the gas was followed too, and gives the top where it's the harder step. A layer's loss counts from the intact layer, with any co-reactant apart. It's that of one of the better-held molecules, so a weaker one may go sooner, and the last ones later. A method that has no value for it is given r²SCAN+rVV10's in the fates. Those and the uptakes are a freshly dosed layer's, before any co-reactant. A star marks what is bound to the surface, and ·H a molecule or ligand that has taken up a hydrogen.", "rates": {"about": "Rates are by transition-state theory, from each named method's energies on r²SCAN+rVV10's structures, with a value for each temperature. The spread is the range of the methods' logarithms. rev-vdW-DF2 and optB88-vdW are close kin, so their agreement shows little. Gases are ideal, with their translation, rigid rotation, symmetry number and spin. Calculated vibrations are r²SCAN+rVV10's harmonic ones, of the whole molecule and of the surface's light atoms that it engages. A small imaginary one counts as real, and any under 50 cm⁻¹ is raised to that. Vibrations from the clean face are r²SCAN+rVV10's harmonic ones for the same sort of state without the inhibitor, so they leave out any entropy that crowding takes. Estimated vibrations come from a rule of ours, which turns a gas's rigid motions into soft vibrations and is fitted to calculated ones, so their prefactors are only typical ones. On 919 calculated states, most of them outside that fit, it misses the free energy's thermal part by 12% on average (about 13-fold in a rate at 280 °C), and by far more with bulky ligands, so it's shifted to match a like calculated state where there is one. Every site is taken to cover 0.2 nm², to match the calculated one, to ignore its neighbours and to trap each molecule that strikes it while it's empty. Desorption follows from that by detailed balance. “At once” marks a constant over kT/h, about 10¹³ s⁻¹, where this theory fails and no spread is given. A reaction's rate is how fast an unreacted site is converted for good, if that were its only reaction. A product can fall back until its by-product leaves, or until a further step uses it up, which is assumed to take a second. Only the time that a site spends unreacted is counted, so a rate can exceed that step's. A layer's group that leaves as a molecule counts as lost only once it's in the gas. An H atom that splits off an arriving molecule on a metal is assumed not to return. The rate includes the wait for a molecule, so it can't exceed the collisions, and methods that all reach that limit may still differ on the barrier. Tunnelling, other conformers and a weakly bound molecule's free gliding are left out, so the spread isn't the whole error. These are single steps on an ideal face, and not rates of growth.", "celsius": [250, 400, 550], "pressures_Pa": {"precursor": 10, "inhibitor": 100, "co-reactant": 100}}, "surfaces": {"TiN(100)": {"is": "bare TiN(100)", "work_function_eV": {"r²SCAN+rVV10": 2.79}}, "Al₂O₃": {"is": "amorphous Al₂O₃ with 7.2 OH per nm²", "note": "This is one patch of 1.1 nm² of one glass, whose sites differ from each other and from other patches'.", "slab's_band_edges_from_the_vacuum_eV": {"r²SCAN+rVV10": {"highest_filled": -6.72, "lowest_empty": -2.14}, "HSE06-D3(BJ)": {"highest_filled": -7.6, "lowest_empty": -1.92}}}}, "precursor_on_the_clean_surfaces": {"TiN(100)": {"cell": "1.16 nm², 104 atoms before the gas, 3×3 k-points and 540 eV", "whole_molecule": {"held_by": "2 bonds between its O and the face's Ti, 1 bond between its Mo and the face's N and 2 bonds between its Cl and the face's Ti", "shortest_distances_Å": {"its O to the face's Ti": 1.91, "its Mo to the face's N": 2.03, "its Cl to the face's Ti": 2.45}, "its_most_stretched_bond": "Mo–Cl, by 13%", "bader_charge_of_the_bound_molecule_e": -1.6, "binding_energy_eV": {"r²SCAN+rVV10": -4.87, "rev-vdW-DF2": -4.16, "optB88-vdW": -4.36, "spread": "0.71 eV (15%)"}, "vibrations": "calculated", "desorption": {"log10_prefactor_per_second_at_400_C": 18.5, "log10_rate_constant_per_second": {"r²SCAN+rVV10": [-27.1, -16.9, -10.5], "rev-vdW-DF2": [-20.3, -11.6, -6.1], "optB88-vdW": [-22.2, -13.1, -7.4], "spread": [6.8, 4.4]}}}, "fastest_reaction_by_r²SCAN+rVV10_at_400_C": {"equation": "MoO₂Cl₂ → MoO₂Cl* + Cl*", "doubts": ["Some of these results are doubtful; see the notes after them."], "sort": "scission of its Mo–Cl bond", "lengths_at_its_top_Å": {"Mo–Cl, parting": 4.0}, "bader_charge_of_the_gas's_atoms_at_its_end_e": -1.69, "vibrations": "calculated", "log10_prefactor_per_second_at_400_C": 12.6, "notes_on_the_results": {"doubts": ["By r²SCAN+rVV10 at 400 °C its product mostly falls back, so its rate rests on the assumed further step, and would be higher if that is quicker."]}}}, "Al₂O₃": "It isn't given here."}, "inhibitor_on_the_clean_surfaces": {"TiN(100)": {"cell": "1.16 nm², 104 atoms before the gas, 3×3 k-points and 510 eV", "whole_molecule": {"held_by": "1 bond between its S and the face's Ti", "shortest_distances_Å": {"its S to the face's Ti": 2.66}, "bader_charge_of_the_bound_molecule_e": -0.01, "binding_energy_eV": {"r²SCAN+rVV10": -0.8, "rev-vdW-DF2": -0.72, "optB88-vdW": -0.78, "spread": "0.08 eV (10%)"}, "vibrations": "calculated", "desorption": {"log10_prefactor_per_second_at_400_C": 15.8, "log10_rate_constant_per_second": {"r²SCAN+rVV10": [9.4, 10.8, 11.7], "rev-vdW-DF2": [10.2, 11.5, 12.2], "optB88-vdW": [9.6, 11.0, 11.9], "spread": [0.8, 0.7, 0.5]}}}, "fastest_reaction_by_r²SCAN+rVV10_at_400_C": {"equation": "MeSH → SMe* + H*, by S–H scission, with the H going to the face's N", "doubts": ["Some of these results are doubtful; see the notes after them."], "sort": "scission of its S–H bond at the face's N", "lengths_at_its_top_Å": {"S–H, parting": 1.54, "H–N, forming": 1.44}, "bader_charge_of_the_gas's_atoms_at_its_end_e": -0.24, "vibrations": "calculated and estimated", "log10_prefactor_per_second_at_400_C": 12.6, "notes_on_the_results": {"doubts": ["By r²SCAN+rVV10 at 400 °C its H could return within a second, so its rate holds only if that H is carried off."]}}, "other_reactions": [{"equation": "MeSH → SMe* + H*, by S–H scission, on the face's metal atoms"}, {"equation": "MeSH → CH₃S* + H*, by C–H scission, with the H going to the face's N", "notes_on_the_results": {"doubts": ["At 400 °C its product mostly falls back."]}}]}}, "inhibitor_layers": {"TiN(100)": {"form": "a layer of CH₃S from MeSH, held by S–Ti bonds (MeSH → CH₃S* + ½ H₂)", "doubts": ["Some of these results are doubtful; see the notes after them."], "molecules_in_the_cell": 11, "molecules_per_nm2": 6.2, "height_Å": 4.0, "bonds_to_the_face": {"S–Ti": {"mean_Å": 2.56}}, "share_of_the_face_hidden_from_above": 0.94, "widest_opening_from_above_Å": 0.9, "widest_opening_with_one_missing_Å": 1.4, "energy_of_adding_the_first_eV": {"r²SCAN+rVV10": -1.33, "rev-vdW-DF2": -1.16, "optB88-vdW": -1.25, "spread": "0.17 eV (13%)"}, "loss_by_heat": {"equation": "CH₃S* → CH₃* + S*", "doubts": ["Some of these results are doubtful; see the notes after them."], "vibrations": "calculated and estimated", "log10_rate_of_crossing_its_top_per_molecule_per_second": {"r²SCAN+rVV10": [-0.7, 1.7], "rev-vdW-DF2": [-0.5], "optB88-vdW": [-3.8, -0.2, 2.2]}, "notes_on_the_results": {"doubts": ["By r²SCAN+rVV10 at 400 °C its product mostly falls back, so its rate of crossing is an upper limit on its decomposing by this path.", "In CH₃S* → CH₃* + S* nothing was followed to the gas. Its products lie where the path ended, which may be far above their lowest places. So the molecule may decompose nearly as fast as it crosses that top."]}}, "loss_by_H₂": {"equation": "CH₃S* + H₂ → MeSH + H*", "doubts": ["Some of these results are doubtful; see the notes after them."], "reaction_energy_with_the_by_product_in_the_gas_eV": {"r²SCAN+rVV10": 1.5, "rev-vdW-DF2": 1.53, "optB88-vdW": 1.6, "spread": "0.10 eV (7%)"}, "vibrations": "calculated", "log10_rate_per_molecule_per_second": {"r²SCAN+rVV10": [-6.2, -3.1, -1.5], "rev-vdW-DF2": [-6.4, -3.4, -1.8], "optB88-vdW": [-7.0, -3.8, -2.0], "spread": [0.8, 0.7, 0.5]}, "notes_on_the_results": {"doubts": ["The layer is crowded, in that its weakest molecule gains 0.7 eV less than a lone one in r²SCAN+rVV10. Any one molecule's loss can relieve that, so a fast loss may only thin the layer."]}}, "notes_on_the_results": {"doubts": ["The program warned of the cell with 1 molecule (density in vacuum).", "The program warned of the cell with 2 molecules (density in vacuum).", "The program warned of the cell with 4 molecules (density in vacuum).", "The program warned of the cell with 5 molecules (density in vacuum).", "The program warned of the cell with 6 molecules (density in vacuum).", "The program warned of the cell with 7 molecules (density in vacuum).", "The program warned of the cell with 9 molecules (density in vacuum).", "The program warned of the cell with 10 molecules (density in vacuum).", "The program warned of the cell with 11 molecules (density in vacuum).", "The program warned of the cell with 12 molecules (density in vacuum).", "The program warned of the layer with a hole (density in vacuum)."]}}, "Al₂O₃": {"form": "a layer of CH₃S from MeSH, held by S–Al bonds, in place of some of the face's OH (MeSH + OH* → CH₃S* + H₂O)", "molecules_in_the_cell": 5, "height_Å": 2.1, "bonds_to_the_face": {"S–Al": {"for_each_molecule": 1.4, "mean_Å": 2.33}}, "share_of_the_face_hidden_from_above": 0.74, "widest_opening_from_above_Å": 3.0, "face's_protons_left_in_the_cell": {"O–H": 3}, "energy_of_adding_the_first_eV": {"r²SCAN+rVV10": 0.22, "rev-vdW-DF2": 0.21, "optB88-vdW": 0.2, "HSE06-D3(BJ)": 0.06, "ωB97M-V": 0.2, "spread": "0.16 eV (73%)"}, "loss_by_heat": {"equation": "CH₃S* + H* → MeSH", "doubts": ["Some of these results are doubtful; see the notes after them."], "reaction_energy_with_the_by_product_in_the_gas_eV": {"r²SCAN+rVV10": 1.87, "rev-vdW-DF2": 1.85, "optB88-vdW": 1.95, "HSE06-D3(BJ)": 1.89, "ωB97M-V": 1.89, "spread": "0.10 eV (5%)"}, "vibrations": "calculated and estimated", "log10_rate_per_molecule_per_second": {"r²SCAN+rVV10": [0.5, 4.1, 6.3], "rev-vdW-DF2": [0.7, 4.2, 6.4], "optB88-vdW": [-0.3, 3.5, 5.8], "HSE06-D3(BJ)": [0.3, 3.9, 6.2], "ωB97M-V": [0.3, 3.9, 6.1], "spread": [1.0, 0.7, 0.6]}, "notes_on_the_results": {"doubts": ["Its top has no imaginary vibration among the atoms that were moved, so it's very flat, or needs more of the face to move."]}}, "loss_by_H₂": {"equation": "CH₃S* + H₂ → MeSH + H*", "reaction_energy_with_the_by_product_in_the_gas_eV": {"r²SCAN+rVV10": 1.27, "rev-vdW-DF2": 1.18, "optB88-vdW": 1.26, "HSE06-D3(BJ)": 1.29, "ωB97M-V": 1.2, "spread": "0.11 eV (9%)"}, "vibrations": "calculated", "log10_rate_per_molecule_per_second": {"r²SCAN+rVV10": [-10.8, -7.6], "rev-vdW-DF2": [-10.6, -7.5], "optB88-vdW": [-11.1, -7.8, -5.8], "HSE06-D3(BJ)": [-10.9, -7.6, -5.6], "ωB97M-V": [-13.0, -9.3, -7.0]}}, "notes_on_the_results": {"doubts": ["At 200 °C, with the inhibitor at 100 Pa and what it gives off at 0.1 Pa, this layer's free energy is about 0.8 eV a cell above that of the clean face, by r²SCAN+rVV10 and a lone molecule's thermal terms. So it would fill only with more of the inhibitor, or less of that gas."]}}}, "precursor_on_a_full_layer": {"TiN(100)": {"note": "These take the layer as given, though r²SCAN+rVV10 doesn't show it to stay at 550 °C.", "cell": "1.78 nm², with 215 atoms in the slab and its layer, 2×2 k-points and a cutoff of 540 eV", "doubts": ["Some of these results are doubtful; see the notes after them."], "whole_molecule": {"held_by": "no bond or hydrogen bond, going by distances", "shortest_distances_Å": {"its O to an inhibitor's H": 2.37}, "height_of_its_Mo_above_the_undisturbed_layer's_highest_heavy_atom_Å": 2.4, "bader_charge_of_the_bound_molecule_e": -0.36, "binding_energy_eV": {"r²SCAN+rVV10": -0.57, "rev-vdW-DF2": -0.47, "optB88-vdW": -0.61, "spread": "0.14 eV (25%)"}, "vibrations": "estimated", "desorption": {"log10_rate_constant_per_second": {"r²SCAN+rVV10": [12.3, "at once", "at once"], "rev-vdW-DF2": ["at once", "at once", "at once"], "optB88-vdW": [12.0, 13.0, "at once"]}}}, "notes_on_the_results": {"doubts": ["The whole precursor also has a lower state between the inhibitors. In r²SCAN+rVV10 it lies at -0.71 eV from the gas, and a held structure on that way in at -0.28. The rates don't wait in it, and so may be too high where it's cool."]}}, "Al₂O₃": {"note": "These take the layer as given, though r²SCAN+rVV10 doesn't show it to stay at 250 or 400 or 550 °C.", "cell": "1.11 nm², with 126 atoms in the slab and its layer, 1×1 k-points and a cutoff of 540 eV", "doubts": ["Some of these results are doubtful; see the notes after them."], "whole_molecule": {"held_by": "bonding of its Mo to an inhibitor's S and hydrogen bonding of its O to the face's H", "shortest_distances_Å": {"its O to the face's H": 1.64, "its Mo to an inhibitor's S": 2.57}, "height_of_its_Mo_above_the_undisturbed_layer's_highest_heavy_atom_Å": 0.0, "bader_charge_of_the_bound_molecule_e": -0.28, "binding_energy_eV": {"r²SCAN+rVV10": -1.14, "rev-vdW-DF2": -0.98, "optB88-vdW": -1.16, "HSE06-D3(BJ)": -1.4, "spread": "0.42 eV (37%)"}, "vibrations": "estimated", "desorption": {"log10_prefactor_per_second_at_400_C": 17.3, "log10_rate_constant_per_second": {"r²SCAN+rVV10": [7.7, 9.9, 11.2], "rev-vdW-DF2": [9.2, 11.0, 12.1], "optB88-vdW": [7.5, 9.7, 11.1], "HSE06-D3(BJ)": [5.2, 7.9, 9.6], "spread": [4.0, 3.1, 2.5]}}}, "fastest_reaction_by_r²SCAN+rVV10_at_400_C": {"equation": "[CH₃S]* + MoO₂Cl₂ → Cl* + [CH₃S]MoO₂Cl, where the inhibitor's group is in square brackets", "doubts": ["Some of these results are doubtful; see the notes after them."], "sort": "an attack at the S that anchors the inhibitor, with a ligand going to the face's Al", "lengths_at_its_top_Å": {"Mo–Cl, parting": 2.65, "Mo–S, forming": 2.39, "Cl–Al, forming": 2.31}, "reaction_energy_with_the_by_product_in_the_gas_eV": {"r²SCAN+rVV10": -0.32, "rev-vdW-DF2": -0.31, "optB88-vdW": -0.29, "HSE06-D3(BJ)": -0.27, "spread": "0.05 eV (16%)"}, "desorption_barrier_of_the_by_product_eV": {"r²SCAN+rVV10": 0.74, "rev-vdW-DF2": 0.62, "optB88-vdW": 0.78, "HSE06-D3(BJ)": 0.86, "spread": "0.24 eV (32%)"}, "vibrations": "estimated", "log10_prefactor_per_second_at_400_C": 13.2, "notes_on_the_results": {"doubts": ["Its saddle is so flat that the precursor's and the reacting atoms' vibrations show no unstable mode, so it may be only a shoulder."]}}, "other_reactions": [{"equation": "O–H* + MoO₂Cl₂ → O–MoO₂Cl* + HCl", "doubts": ["Some of these results are doubtful; see the notes after them."], "r²SCAN+rVV10": {"reaction_energy_with_the_by_product_in_the_gas_eV": -0.15}, "notes_on_the_results": {"doubts": ["Other bonds changed too, or an inhibitor was pushed up, and the energies include that."]}}], "notes_on_the_results": {"doubts": ["Other bonds changed too, or an inhibitor was pushed up, and the energies include that."]}}}, "precursor_on_a_layer_with_one_molecule_missing": {"Al₂O₃": {"note": "These take the layer as given, though r²SCAN+rVV10 doesn't show it to stay at 250 or 400 or 550 °C.", "cell": "1.11 nm², with 123 atoms in the slab and its layer, 1×1 k-points and a cutoff of 540 eV", "doubts": ["Some of these results are doubtful; see the notes after them."], "whole_molecule": {"held_by": "bonding of its Mo to an inhibitor's S and hydrogen bonding of its O to the face's H", "shortest_distances_Å": {"its O to the face's H": 1.62, "its Mo to an inhibitor's S": 2.55}, "height_of_its_Mo_above_the_undisturbed_layer's_highest_heavy_atom_Å": -0.3, "bader_charge_of_the_bound_molecule_e": -0.31, "binding_energy_eV": {"r²SCAN+rVV10": -1.36, "rev-vdW-DF2": -1.2, "optB88-vdW": -1.37, "HSE06-D3(BJ)": -1.63, "spread": "0.43 eV (32%)"}, "vibrations": "estimated", "desorption": {"log10_prefactor_per_second_at_400_C": 19.1, "log10_rate_constant_per_second": {"r²SCAN+rVV10": [6.0, 8.9, 10.7], "rev-vdW-DF2": [7.5, 10.1, 11.7], "optB88-vdW": [5.8, 8.8, 10.7], "HSE06-D3(BJ)": [3.4, 6.9, 9.1], "spread": [4.1, 3.2, 2.6]}}}, "fastest_reaction_by_r²SCAN+rVV10_at_400_C": {"sort": "an attack at the S that anchors the inhibitor, with a ligand going to the face's Al", "lengths_at_its_top_Å": {"Mo–Cl, parting": 2.54, "Mo–S, forming": 2.45, "Cl–Al, forming": 2.73}, "reaction_energy_with_the_by_product_in_the_gas_eV": {"r²SCAN+rVV10": -0.33, "rev-vdW-DF2": -0.31, "optB88-vdW": -0.28, "HSE06-D3(BJ)": -0.25, "spread": "0.08 eV (24%)"}, "desorption_barrier_of_the_by_product_eV": {"r²SCAN+rVV10": 0.81, "rev-vdW-DF2": 0.75, "optB88-vdW": 0.96, "HSE06-D3(BJ)": 1.01, "spread": "0.26 eV (32%)"}, "vibrations": "calculated and estimated", "log10_prefactor_per_second_at_400_C": 13.7}, "other_reactions": [{"doubts": ["Some of these results are doubtful; see the notes after them."], "r²SCAN+rVV10": {"reaction_energy_with_the_by_product_in_the_gas_eV": -0.36}, "notes_on_the_results": {"doubts": ["Its saddle wasn't followed down to the reactants and the products.", "Other bonds changed too, or an inhibitor was pushed up, and the energies include that."]}}], "notes_on_the_results": {"doubts": ["Other bonds changed too, or an inhibitor was pushed up, and the energies include that."]}}}, "comparison": {"about": "These are calculated steps on ideal slabs, and no forecast of whether or where a film grows, even where the methods agree. A rule that we built on such steps called 22 of 50 published cases of selective deposition rightly (44%), where always saying “no selectivity” gets 25. What follows comes from the same states as the rates above. The precursor's uptake is how often an empty site gains it for at least a second. Where the bound molecule stays that long, every collision is assumed to count, less any that a calculated saddle before that state turns back. Otherwise it's the collisions times the chance of its likeliest reaction that leaves its central atom there. It has a range where a product can fall back or carry that atom off, or where the whole molecule, if it ignored its neighbours, would fill most sites but leaves within a second, as the further step that uses that state up takes a second or no time. Where r²SCAN+rVV10 has a by-product leave within that second, its calculated exit is the further step, and gives no range. By our own criterion the inhibitor stays where a lone molecule takes the layer's form within 100 s at 100 Pa, and then can't return to the gas within a second. A form that loses an H to a metal, or an acidic one to a bare metallic nitride's N or a metal's adsorbed O (whose hop to the metal is assumed), stays instead unless it's over 0.2 eV uphill in free energy, with that H adsorbed or gone as H₂ at 0.1 Pa, and always where we lack the H's energy. The layer is then taken to be complete, unless heat removes one of its molecules, or takes one over the top of a scission on a metal (other than a β hydrogen's), within a second, which may only thin it, and the precursor then has no rate. Nor has it where a form that wouldn't last crosses such a top, or loses one of two fragments other than H, sooner than it returns to the gas. Otherwise, where no form stays the surface is taken to be clean, though a few molecules may still break there, and where only another form does, whose layer wasn't calculated, the precursor has no rate. A layer is full by our own cut-off on what a further molecule gains, and a missing molecule's site is as it was before the inhibitor came. Further bonds, cross-links and reactions of a molecule's leftover ligands are left out, and only a few sorts of loss were searched. A form that has given off a by-product is assumed not to return, though on a hydroxylated oxide it might, by taking a neighbouring OH's proton.", "the_inhibitor's_fate": {"TiN(100)": {"r²SCAN+rVV10": ["stays", "stays but may not fill its layer", "thins or decomposes"], "rev-vdW-DF2": ["stays but may not fill its layer", "stays but may not fill its layer", "thins or decomposes"], "optB88-vdW": ["stays", "stays but may not fill its layer", "thins or decomposes"]}, "Al₂O₃": {"r²SCAN+rVV10": ["thins or decomposes", "thins or decomposes", "thins or decomposes"], "optB88-vdW": ["reacts too slowly to stay", "reacts too slowly to stay", "thins or decomposes"], "HSE06-D3(BJ)": ["thins or decomposes", "thins or decomposes", "thins or decomposes"], "ωB97M-V": ["reacts too slowly to stay", "thins or decomposes", "thins or decomposes"]}}, "at_400_C": {"the inhibitor": "By r²SCAN+rVV10, on TiN(100) the inhibitor stays but may not fill its layer, and on Al₂O₃ it thins or decomposes. On TiN(100) the layer's form lasts only if the H that it loses is carried off. On TiN(100) heat breaks up a better-held molecule of the layer in very roughly 10^1 s (CH₃S* → CH₃* + S*, +0.9 eV), though its fragments may rejoin. What that leaves can differ from the calculated gap. On TiN(100) the full layer's free energy is about 0.2 eV a cell above that of 10 of its 11 molecules, with its by-product at 0.1 Pa, so it may not fill. On Al₂O₃ heat removes a better-held molecule of the layer in very roughly 10^-4 s (CH₃S* + H* → MeSH, +1.9 eV). What that leaves can differ from the calculated gap. By rev-vdW-DF2 and optB88-vdW, on Al₂O₃ it reacts too slowly to stay."}}, "run_times": {"about": "Measured hours of all the calculations that this pair draws on, most of which other records share. A card is a GPU.", "programs": ["dft", "dft", "PET-MAD-S 1.6.0", "dft-python", "simple-dftd3 1.7"], "r²SCAN+rVV10": {"core_hours": 1554.55}, "rev-vdW-DF2": {"core_hours": 242.14}, "optB88-vdW": {"core_hours": 250.44}, "HSE06-D3(BJ)": {"core_hours": 59.56, "card_hours": 0.02}, "ωB97M-V": {"core_hours": 66.5, "card_hours": 0.03}, "searches, and other runs": {"core_hours": 699.79, "card_hours": 0.26}}}